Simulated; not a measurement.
{"formula": "Cu2MgSiS4", "space_group": "Pmn2_1", "property": "barrier to an ion's migration", "of": {"ion": "Cu", "charge": 1, "mechanism": "vacancy", "path": "the easiest"}, "method": {"name": "HSE06 in a supercell, on paths from nudged elastic bands in the learned potential PET-MAD", "program": "The DFT code, with UPET 0.3.1 and ASE 3.30 for the paths", "known_error": "In our tests on 21 barriers of charged defects in insulators, nearly all of them vacancies, HSE06 missed the measured one by 0.16 eV on average and was too low in 17, where r²SCAN missed by 0.13 eV."}, "notes": ["The barrier is the least energy, above the lowest form of one isolated vacancy, at which the hops that were found join into an endless path. The energy to make the vacancy, its binding to other defects, and zero-point motion are left out.", "The supercell has 64 atoms and repeats every 11.7 Å, with the crystal's lattice held. The vacancy is made by removing Cu⁺, against a uniform background charge, so no polaron goes with it. The lattice is r²SCAN's, and HSE06's own could give another barrier. The potential has no notion of charge, so its own energies may be those of another charge.", "The potential's own figures and the size corrections come from structures that the learned potential PET-MAD relaxed and DFT didn't. The potential was trained on r²SCAN, and has no notion of charge.", "Each energy has its own size correction, for the strain between the defect and its periodic copies, which the potential finds in a cell of 256 atoms.", "HSE06 samples the supercell's whole zone with one special k-point.", "The search follows a limited number of forms and hops, and can miss a lower path.", "Fixed settings of the search for hops, unless a run says otherwise: BFGS relaxes the defect's forms to 0.015 eV/Å or for 150 steps, whichever comes first. Each hop is first relaxed halfway along, in up to 5 of the roomiest ways past the atoms in between. Only hops that may bear on a barrier, and a few more, get a band, by one of those ways. Another way gets one only if its middle lies below that band's top, so a lower way can be missed. A band starts with 5 to 9 images between its ends, and has springs of 1 eV/Å² and the improved tangent. FIRE moves it to 0.3 eV/Å or for 25 steps, and then, with its top image climbing and looser limits for the others, to 0.04 eV/Å or for 80 steps. A band that passes a resting place is split there. A top image that hasn't settled is then moved on its own, by BFGS. A hop is given up if its ends relax to other places, if over 0.12 eV/Å is left on its top image, or if an atom jumps over 2.2 Å between images. In a larger cell BFGS relaxes each form and saddle to 0.01 eV/Å or for 110 steps, with a saddle kept from moving along its band. Any band still running 120 minutes into the search is stopped, and so is any relaxation at 180 minutes.", "Fixed settings of DFT's correction of a hop: it takes up to 10 quasi-Newton steps, which start from the potential's force constants and move no atom over 0.2 Å. They end once the next is predicted to change the energy by under 0.02 eV, or 0.06 after the last that is allowed, and that change is added. A saddle whose first forces reach 0.15 eV/Å (rms) is also tested by a step off it, if any step is left. HSE06 takes its own such steps after the semilocal functional's, from that one's geometry and force constants wherever it has settled the cell.", "The remaining notes are on the crystal's structure and ground state.", "r²SCAN puts Cu's and Ag's filled d levels too high, so such a compound's gap is typically 0.6 to 1.1 eV too narrow, and can close."], "structure": {"cell": {"a": 7.543, "b": 6.406, "c": 6.17}, "sites": [["Cu", "4b", 0.2479, 0.1766, 0], ["Mg", "2a", 0, 0.3439, 0.4897], ["Si", "2a", 0, 0.678, 0.9919], ["S", "2a", 0, 0.3587, 0.889], ["S", "2a", 0, 0.6953, 0.3389], ["S", "4b", 0.2284, 0.8379, 0.8691]], "relaxed_in": "r²SCAN", "starting_structure": "a measured one from the Crystallography Open Database"}, "values": {"barrier_eV": 0.82, "path_crosses_the_crystal": "along c", "hops_calculated_in_DFT": [{"between": "two Cu sites", "length_Å": 3.83, "saddle_above_the_lowest_form_eV": 0.82}, {"between": "two Cu sites", "length_Å": 3.8, "direction": "along a", "saddle_above_the_lowest_form_eV": 0.95}, {"between": "two Cu sites", "length_Å": 3.74, "direction": "along a", "saddle_above_the_lowest_form_eV": 0.95}], "neighbours_of_the_moving_ion": {"at_the_limiting_saddle": "2 S at 2.13 to 2.19 Å, 1 more S at 2.53 Å and 1 Si at 2.88 Å", "nearest_other_atom_there": "Mg at 3.03 Å", "nearest_S_there_had_they_not_moved": "1.82 to 2.03 Å", "nearest_S_when_it_is_on_its_lattice_site": "4 at 2.29 to 2.32 Å"}, "size_correction_in_the_barrier_eV": -0.02, "by_the_learned_potential_alone": {"barrier_eV": 0.8, "energies_along_the_limiting_hop_without_size_correction_eV": [0.0, 0.16, 0.38, 0.57, 0.76, 0.82, 0.59, 0.17, 0.0], "limiting_hop_bows_by_Å": 0.7}}, "ground_state": {"method": "r²SCAN", "program": "dft", "energy_above_hull_meV_per_atom": 2, "magnetic_order": "none"}, "notes_on_the_results": {"notes": ["For comparison, r²SCAN by the DFT code puts the limiting saddle 0.85 eV above the same form of the vacancy, with the same correction for the cell's size, where HSE06 has 0.82. r²SCAN's forces were already small for the vacancy and the saddle, which it left as the potential had relaxed them.", "On the vacancy as the potential had relaxed it, HSE06 found forces of 0.21 eV/Å (rms), and took 1 step, which moved atoms by up to 0.04 Å. On the saddle as the potential had relaxed it, HSE06 found forces of 0.21 eV/Å (rms), and took 1 step, which moved atoms by up to 0.12 Å.", "Of 7 candidate hops, the potential has a finished band for each. With no correction for the cell's size, it has the limiting hop's top at 0.82 eV. The lowest hops that this calculation left to the potential are one of 5.17 Å, with its top at 1.31 eV; one of 5.37 Å, at 1.47 eV; another of 5.37 Å, at 1.56 eV.", "HSE06's barrier was sought only for the easiest path. In the semilocal functional, the easiest path takes 0.85 eV, and joining hops into one network in all three directions takes 1.34 eV, by a calculation that rests partly on structures which only the potential relaxed.", "In the supercell the potential has 0.82 eV for the saddle that limits its own easiest path, and on the same structures, with no atom moved, a second potential, PET-OMat, has 0.82 eV."]}, "run_times": {"this_property": ["HSE06 single point, 12 runs: from 21 s (16 atoms, 3×3×3 k-mesh) to 77 s (63 atoms, 1 k-point, charged cell) on 16 vCPUs (AMD EPYC), summing to 11 min.", "r²SCAN single point, 5 runs: from 9 s (16 atoms, 3×3×3 k-mesh) to 29 s (63 atoms, 1 k-point, charged cell) on 4 vCPUs (AMD EPYC), summing to 2.0 min.", "The learned potential PET-MAD, relaxations and nudged elastic bands for a vacancy's hops, then single points of the smaller cell in PET-OMat (63 atoms, at least 7 paths, minima and saddles relaxed again with 255 atoms): 3.6 min on 16 vCPUs (AMD EPYC).", "The learned potential PET-MAD, finite-difference Hessian to precondition DFT's steps, 4 runs (63 atoms): 46 to 53 s each on 4 vCPUs (Intel Xeon), summing to 3.3 min.", "Together these used 4.2 vCPU-hours."]}}